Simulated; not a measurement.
{"formula": "PbBrCl", "space_group": "Pnma", "property": "relaxed structure and formation energy", "method": {"name": "r²SCAN+rVV10", "program": "dft", "known_error": "On compounds with a large volume per atom in our tests, it missed measured formation enthalpies by 0.06 eV per atom and volumes by 1.7% on average. Its competing phases and elements may have used any of our builds. Put on one zero, their energies agreed within 0.13 meV per atom in nine of ten, but about one magnetic run in fifty ended in another state."}, "notes": ["A learned potential took the relaxation's first steps, and DFT finished it. No distortion of lower symmetry was looked for, except any that an order of spins or orbitals brings, so the crystal may be unstable against one.", "The values with spin–orbit coupling rest on a further run, with no atom moved. All the others leave it out. In our tests on four compounds of Pb, formation energies lay 0.12 eV per atom below measured enthalpies on average without the coupling, and 0.03 below with it.", "The hull is built from a list of measured and predicted phases of these elements, in the same method. Most of those were relaxed by a learned potential and then loosely by DFT, which in a few left the potential's cell as it was.", "Without spin–orbit coupling, which lowers free atoms of Tl, Pb, Bi and Po, the cohesive energy is too high.", "The formation energy is relative to fcc Pb, solid Br₂ and Cl₂ molecules.", "Without spin–orbit coupling, the gap in r²SCAN+rVV10 of a halide of Tl or Pb is typically about 10% too narrow.", "With spin–orbit coupling a gap in r²SCAN+rVV10 is usually too narrow, so it needn't be nearer the real one than the gap without."], "values": {"formation_energy_eV_per_atom": -1.278, "energy_above_hull_meV_per_atom": 0, "cohesive_energy_eV_per_atom": 3.24, "band_gap_eV": 3.87, "gap_is_direct": false, "least_direct_gap_eV": 4.03, "density_g_per_cm3": 6.58, "volume_Å3_per_atom": 27.12, "magnetic_order": "none", "formation_energy_with_spin_orbit_eV_per_atom": -1.172, "band_gap_with_spin_orbit_eV": 3.18, "least_direct_gap_with_spin_orbit_eV": 3.37, "dimensions_of_bonding": 3, "is_polar": false, "nearest_neighbours_Å": {"Pb–Cl": 2.9, "Pb–Br": 3.05}, "neighbours": {"Pb": "4 Cl (2 at 2.90, 1 at 3.03 and 1 at 3.13 Å) and 5 Br (1 at 3.05, 2 at 3.21 and 2 at 3.53 Å)", "Br": "5 Pb (1 at 3.05, 2 at 3.21 and 2 at 3.53 Å)", "Cl": "4 Pb (2 at 2.90, 1 at 3.03 and 1 at 3.13 Å)"}, "lowest_mixture_of_other_formulas": [{"formula": "PbBr2", "space_group": "Pnma", "share_of_atoms": 0.5, "formation_energy_eV_per_atom": -1.055, "structure_is_from": "the Materials Project"}, {"formula": "PbCl2", "space_group": "Pnma", "share_of_atoms": 0.5, "formation_energy_eV_per_atom": -1.464, "structure_is_from": "the Materials Project"}], "energy_above_that_mixture_meV_per_atom": -18}, "structure": {"cell": {"a": 7.755, "b": 4.572, "c": 9.179}, "sites": [["Pb", "4c", 0.247, 0.25, 0.1045], ["Br", "4c", 0.4719, 0.25, 0.8318], ["Cl", "4c", 0.3585, 0.25, 0.4318]], "relaxed_in": "r²SCAN+rVV10", "before_relaxation": {"source": "a calculated one from the Materials Project", "space_group": "Pnma", "cell": {"a": 7.831, "b": 4.623, "c": 9.296}, "sites": [["Pb", "4c", 0.2495, 0.25, 0.0967], ["Br", "4c", 0.4749, 0.25, 0.8337], ["Cl", "4c", 0.3585, 0.25, 0.43]]}}, "notes_on_the_results": {"notes": ["Through its 5 Br and 4 Cl, Pb shares faces with 4 Pb, edges with 8 Pb, and corners with 4 Pb.", "Learned potentials relaxed some other structures of this formula and put them higher, and DFT didn't calculate them, so one may still be lower. The nearest are in space groups P4/nmm and R-3m, and are estimated to lie about 45 and 75 meV per atom higher.", "The relaxed crystal is itself among the listed phases, one from the Materials Project, and the Materials Project or the COD lists a sample in its space group.", "No moments survive from a start with parallel spins.", "The band gap is indirect, from a point near k = (0, 0.43, 0) to a point near k = (0.36, 0.26, 0.02). The least direct gap lies at a point near k = (0.34, 0, 0.45). Here k is in the reciprocal axes of the conventional cell."]}, "run_times": {"relaxation_and_ground_state": ["r²SCAN+rVV10 single point, 2 runs (12 atoms): 7 s (24 k-points) and 14 s (45 k-points, spin-polarised) on 4 vCPUs (AMD EPYC).", "r²SCAN+rVV10 relaxation, 2 runs (12 atoms): 6 s (112 k-points, 2 steps) and 12 s (45 k-points, 8 steps) on 16 vCPUs (AMD EPYC).", "r²SCAN+rVV10 single point with band energies, 3 runs (12 atoms, 45 k-points): from 7 s (bands at 42 k-points) to 10 s (bands at 49 k-points) on 16 vCPUs (AMD EPYC), summing to 26 s.", "r²SCAN+rVV10 single point with band energies (12 atoms, 45 k-points, bands at 10 k-points): 12 s on 4 vCPUs (AMD EPYC).", "r²SCAN+rVV10+SOC single point with band energies, 2 runs (12 atoms, 24 k-points): 10 s (bands at 17 k-points) and 11 s (with a search for the band edges over many further k-points) on 16 vCPUs (AMD EPYC).", "Together these used 20 vCPU-minutes."]}}